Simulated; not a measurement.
{"formula": "TbPO4", "space_group": "I4_1/amd", "property": "point defect", "of": {"defect": "interstitial Tb"}, "method": {"name": "HSE06 supercell at one k-point, with the atoms held where r²SCAN left them after a search in PBEsol, and corrected for its size, with the 4f electrons of Tb held in the core, as many as Tb³⁺ has", "program": "VASP 6.6.1, with our DFT code for the band gap and the permittivities, and pydefect 0.10.1 for the correction", "known_error": "This sort of defect wasn't checked systematically, but donors' levels deeper than 0.1 eV were 0.3 eV from measured ones on average, and anion vacancies' 0.5 eV; any level at which the 4f shell of Tb gains or loses an electron is missing, and so is any charge that needs one."}, "notes": ["Charges from +3 to −3 were calculated, in a supercell of 72 atoms whose images lie 9.8 Å apart. There, at one mean-value k-point, away from Γ, VASP relaxed 28 defect structures with PBEsol, and then, with r²SCAN, the best at each charge that the defect held. A relaxation stops, often at its first step in the second functional, once it is predicted to gain under 4 meV more in the first or 8 meV in the second, and that gain is counted. One that runs out of steps may have up to 50 meV left. The size correction (after Kumagai and Oba) uses a static permittivity of 8.1 to 9.1 by axis.", "Only its likeliest places were calculated, so a lower one may have been missed. Only the nearest neighbours are listed, so longer bonds may be left out.", "The remaining notes are on the crystal's structure and ground state.", "Tb is calculated as trivalent, with its 4f electrons held in the core, so their moment and levels are left out. Its PAW file is pslibrary's, regenerated with an added f projector that was set by agreement with VASP.", "Tb's filled 4f level can really lie above the anions' bands, and narrow the gap greatly.", "The gap in r²SCAN is usually too narrow, unless a real 4f level lies inside it."], "caution": "Some of these results are doubtful; see the notes after them.", "structure": {"origin_choice": 2, "cell": {"a": 6.925, "c": 6.044}, "sites": [["Tb", "4a", 0, 0.75, 0.125], ["P", "4b", 0, 0.25, 0.375], ["O", "16h", 0, 0.0757, 0.2164]], "relaxed_in": "r²SCAN", "starting_structure": "a measured one from the Crystallography Open Database"}, "values": {"host_band_gap_eV": 7.88, "stable_charges": [3, 1, -1, -3], "transition_levels": [{"charges": "+3/+1", "above_valence_band_eV": 4.04, "below_conduction_band_eV": 3.84}, {"charges": "+1/-1", "above_valence_band_eV": 5.25, "below_conduction_band_eV": 2.63}, {"charges": "-1/-3", "above_valence_band_eV": 6.1, "below_conduction_band_eV": 1.78}]}, "ground_state": {"method": "r²SCAN", "program": "our DFT code", "energy_above_hull_meV_per_atom": 0, "magnetic_order_without_4f_moments": "none"}, "notes_on_the_results": {"notes": ["VASP then ran HSE06 on eight of the defect's structures and on the perfect cell, with the atoms held. Those are the states that were stable in r²SCAN or might become so, and the hybrid hasn't tested any other charge. The valence-band top is the perfect cell's highest level, moved by r²SCAN's step from its k-point to the true top, and the gap of 7.9 eV is HSE06's by our DFT code. The 4f electrons of Tb are held in the core, so any band edge, level or trapping that they would bring is left out.", "As the Fermi level rises through the gap, the defect's charge goes from +3 to +1, then −1, then −3. (+3/+1) lies 4.04 eV above the valence-band top and 3.84 eV below the conduction-band bottom. It takes more than one electron at once (negative U), and there the charge +2 lies 0.13 eV higher. (+1/−1) lies 5.25 eV above the valence-band top and 2.63 eV below the conduction-band bottom. It takes more than one electron at once (negative U), and there the charge 0 lies 0.14 eV higher. (−1/−3) lies 6.10 eV above the valence-band top and 1.78 eV below the conduction-band bottom. It takes more than one electron at once (negative U), and there the charge −2 lies 0.55 eV higher.", "At a charge of +3, it has 7 O at 2.16 to 2.55 Å. At a charge of +1, it has 4 O at 1.98 to 2.32 Å, and one P atom has moved 1.4 Å away from it. At a charge of −1, it has 5 O at 2.10 to 2.55 Å, and one P atom has moved 1.4 Å away from it. At a charge of −3, it has 5 O at 2.09 to 2.36 Å, and one P atom has moved 1.9 Å away from it.", "At charges of −1 and −3, besides the usual starting structures, one of the structures began with this Tb in the void that it takes at a charge of +1, and two in other voids that were used for the positive charges. In r²SCAN the best structure at −3 came from such a starting structure. Each new best structure was then relaxed at the charges beside its own too, and that led to the best at −1 and −2. At −1, −2 and −3, r²SCAN relaxed more than one structure, and the first was kept unless another lay over 0.05 eV lower, both with and without the size correction. At −1 the hybrid was also run on a structure that r²SCAN puts close to its best, and took the lower by its own energies, which needn't be r²SCAN's choice.", "HSE06 often makes so wide a gap too narrow, by a few tenths of an eV or, in the widest, by over 2 eV, so levels may lie further from one edge or both than is given, and one just inside the true gap may be missed.", "The remaining notes are on the crystal's structure and ground state.", "Only estimates put some other structures of this formula higher, so one may still be lower. They rest partly on a stored DFT result in VASP's r²SCAN, shifted by a fit to the scale of our DFT code's r²SCAN, and partly on a structure that a learned potential relaxed, and DFT didn't."]}, "run_times": {"this_property": ["Our DFT code, r²SCAN single point (12 atoms, 4×4×4 k-mesh): 8 s on 4 vCPUs (Intel Xeon).", "Our DFT code, HSE06 single point with band energies (12 atoms, 32 k-points, bands at 2 k-points): 18 s on 16 vCPUs (Intel Xeon).", "Our DFT code, r²SCAN single point with band energies (12 atoms, 5×5×5 k-mesh, bands at 4 k-points): 9 s on 4 vCPUs (Intel Xeon).", "Our DFT code, r²SCAN DFPT Γ-point phonons, permittivity and Born charges with their ground state (12 atoms, 4×4×4 k-mesh): 43 s on 16 vCPUs (AMD EPYC).", "pydefect, finite-size charge corrections, 41 runs: 2 to 5 s each on 4 vCPUs, summing to 1.7 min.", "Its runs, timed or not, include those on the perfect crystal, and the semilocal search for the defect's structures."]}}